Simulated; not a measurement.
{"material": "amorphous SiO₂/largely crystalline HfO₂ with an oxide layer of 75% V and 25% Ge", "family": "dipole layers between amorphous silica and largely crystalline hafnia", "design": {"dopant": "Ge", "codopant": "V", "share": 75}, "added_cations_1e14_per_cm2": {"Ge": 1.81, "V": 5.44}, "method": "Learned potentials made this structure. NEP89 quenched the two films, and PET-MAD relaxed them, and then, with every mass set to 25 u, melted the middle of the stack at 5000 K, held it at 3200 K for 4.5 ps, cooled it to 1400 K in 9 ps and then to 100 K, and relaxed it. r²SCAN at 500 eV (PAW, Γ point, dipole correction) then relaxed it for up to 12 steps, towards 0.12 eV/Å. Atoms tagged 0 stayed where the potentials put them, and those tagged 2 moved as one body. The undoped stacks' and crystalline oxides' values were calculated beforehand in the DFT code, with the same PAW files. A threshold shift is the vacuum step of a blank, which is the same stack with a layer of HfO₂, less this stack's.", "check_against_measurements": "This method missed its check: for six elements, differences between mean shifts were 0.32 V off, where 0.25 was allowed and predicting no change gives 0.44. That supports a large change's direction, and not its size. The other quantities are unchecked. No measured shift was compared for Ge. No measured shift was compared for V.", "limits": "There is no silicon channel, gate metal or fixed charge, and the layer was put at the interface by hand. The potentials have no explicit long-range electrostatics. PET-MAD's energies favour large dipoles more than r²SCAN's do, so it probably exaggerates differences between layers. The slab's free faces can set its gap. The melt's height is fixed by an assumed volume for each oxide, which the added thickness mostly repeats.", "note": "This is one small glass. Its step scatters from glass to glass by 0.6 to 1.2 V, depending on the layer, so only the mean of many is a prediction. A state's shares are as the DFT code divides it among the atoms, and another division would give other shares.", "zero_of_the_shifts": "The blank only adds HfO₂ to HfO₂, which should shift nothing, yet its vacuum step lies 0.26 ± 0.05 V from that of the stack with no layer, for an unknown cause. So the zero of these shifts is unsure by about that much, and those from the blank were mostly more negative than the measured ones.", "threshold_shift_of_all_cells_V": {"mean": -0.283, "standard_error": 0.065, "cells": 126, "mean_from_the_stack_with_no_layer": -0.012}, "r2SCAN": {"vacuum_step_hafnia_less_silica_eV": -1.833, "slab_gap_eV": 1.76, "highest_filled_state_shares": {"Si": 0.03, "O": 0.95, "Hf": 0.01, "V": 0.0, "Ge": 0.0}, "lowest_empty_state_shares": {"Si": 0.0, "O": 0.27, "Hf": 0.03, "V": 0.7, "Ge": 0.0}, "threshold_shift_V": 0.05, "largest_force_left_eV_per_angstrom": 0.089, "dopants": {"Ge": {"effective_coordination_number": 4.4, "oxygen_bond_angstrom": 1.782, "share_of_its_oxygens_on_Si": 0.44, "share_of_its_oxygens_on_Hf": 0.33}, "V": {"effective_coordination_number": 3.78, "oxygen_bond_angstrom": 1.709, "share_of_its_oxygens_on_Si": 0.17, "share_of_its_oxygens_on_Hf": 0.61}}, "Si_O_Si_bridges": 43, "oxygens_on_one_Si": 10, "O_O_bonds": 0}, "structure_from_the_learned_potentials": {"cell_angstrom": [10.5, 10.5, 30.0], "elements": "Si Si Si O O Si O Si O O O O O Si O Si O Si O O O Si O O Si O O O O O Si Si Si O Si Si O Si O O O O Si O Si O O O O O Si Si O O O Si Si O O O Si O O Si O O O O O O O O O O Hf O Hf Hf Hf O O Hf O O O O O O Hf Hf O Hf Hf O O Hf Hf O O Hf Hf Hf O O O Hf O Hf O Hf Hf O O O O O Hf O O Hf O O O O O O O O O O Hf O O O O O Hf O O Hf O O O Hf V V V O Ge O O O V O O O O O O V O O V O O O Ge O O O O", "tags": "011111111000010101011101111100100011001111100111110000000001000010010111211122221121122112212122121221212111221211121122111121211211222121222221111111111111111111111111111", "positions_angstrom": [[6.223, 4.49, 6.605], [5.167, 4.264, 9.293], [8.537, 2.684, 10.594], [2.466, 6.284, 18.809], [7.836, 6.604, 10.424], [2.461, 5.386, 9.73], [1.041, 5.04, 9.051], [1.706, 9.921, 12.766], [2.388, 4.861, 11.236], [4.187, 0.811, 5.955], [7.568, 8.087, 6.057], [6.368, 3.982, 8.133], [7.666, 4.291, 5.858], [9.248, 9.187, 13.745], [9.73, 7.758, 7.538], [4.822, 2.014, 11.582], [4.166, 2.169, 8.149], [7.475, 0.668, 12.203], [9.373, 4.705, 7.792], [8.646, 1.763, 11.909], [1.594, 3.65, 13.255], [2.236, 2.187, 13.311], [4.89, 8.663, 6.41], [1.293, 10.026, 17.076], [7.684, 5.395, 11.523], [3.628, 4.647, 8.845], [5.583, 5.706, 9.856], [7.177, 10.285, 10.874], [3.679, 10.112, 8.248], [10.27, 10.38, 7.265], [7.498, 0.188, 9.336], [9.988, 9.17, 8.279], [6.169, 7.696, 6.866], [6.127, 0.39, 8.43], [6.353, 7.106, 9.912], [5.345, 6.977, 12.558], [9.416, 6.224, 5.508], [9.2, 7.764, 6.003], [9.936, 3.352, 10.208], [3.926, 6.241, 12.644], [3.745, 8.621, 18.878], [1.89, 9.054, 11.399], [1.508, 8.142, 10.132], [8.571, 9.499, 8.956], [10.389, 3.931, 8.804], [5.597, 7.832, 11.148], [8.12, 1.702, 9.362], [7.534, 3.924, 10.872], [2.597, 7.042, 9.676], [0.176, 7.264, 10.627], [9.216, 4.729, 6.162], [3.746, 9.859, 6.628], [6.428, 7.874, 8.489], [5.076, 3.48, 6.0], [2.205, 9.547, 6.088], [0.645, 10.102, 5.932], [0.906, 2.618, 6.263], [0.977, 9.071, 8.899], [0.717, 1.18, 5.46], [5.109, 3.238, 10.555], [3.995, 2.358, 6.529], [5.842, 6.102, 6.567], [2.51, 2.918, 6.137], [4.596, 0.791, 8.911], [4.372, 0.851, 10.509], [0.59, 2.769, 7.883], [10.373, 3.712, 5.586], [1.65, 0.996, 12.362], [10.183, 8.895, 5.237], [8.083, 10.25, 13.372], [6.105, 1.493, 12.45], [5.495, 8.021, 13.751], [9.814, 4.778, 22.941], [1.243, 8.595, 20.484], [7.82, 5.017, 19.383], [3.904, 0.162, 16.229], [1.064, 0.643, 23.234], [6.313, 8.551, 24.331], [2.809, 3.304, 24.333], [6.313, 10.025, 22.942], [9.828, 8.804, 18.915], [8.183, 10.129, 19.081], [6.313, 2.052, 22.748], [9.915, 0.817, 19.154], [6.028, 10.221, 19.459], [4.561, 2.008, 24.706], [1.063, 2.013, 24.706], [10.258, 3.335, 18.736], [6.473, 2.006, 20.466], [9.813, 3.306, 24.333], [2.814, 10.028, 22.947], [9.807, 7.55, 20.544], [6.31, 3.303, 24.333], [7.999, 6.21, 21.15], [1.063, 7.261, 24.707], [9.816, 8.556, 24.335], [0.951, 10.041, 19.047], [2.814, 2.055, 22.748], [3.024, 3.707, 19.534], [4.563, 0.641, 23.233], [4.561, 5.889, 23.226], [2.994, 5.871, 16.615], [6.316, 7.301, 22.744], [7.428, 8.68, 17.721], [8.059, 2.008, 24.704], [4.351, 9.032, 15.052], [3.681, 7.622, 16.204], [2.634, 2.037, 20.705], [8.064, 7.258, 24.7], [1.062, 5.894, 23.23], [6.322, 7.499, 20.681], [1.059, 4.455, 24.76], [6.532, 6.455, 19.063], [1.021, 0.845, 21.095], [4.572, 6.298, 21.089], [4.562, 4.449, 24.754], [9.803, 2.204, 20.641], [1.163, 6.144, 21.083], [9.819, 2.057, 22.749], [2.814, 8.553, 24.333], [8.44, 0.377, 16.933], [8.175, 3.405, 20.659], [6.252, 9.766, 15.556], [8.087, 0.837, 21.06], [8.061, 4.45, 24.755], [5.886, 3.936, 19.851], [9.816, 10.028, 22.946], [7.425, 1.678, 18.691], [8.017, 8.678, 20.606], [6.312, 4.775, 22.941], [2.922, 7.363, 20.527], [8.947, 8.7, 15.248], [4.564, 7.256, 24.7], [2.812, 7.305, 22.746], [9.824, 7.307, 22.747], [7.797, 4.034, 17.62], [8.062, 5.89, 23.228], [4.477, 8.919, 21.145], [2.81, 4.777, 22.944], [8.063, 0.639, 23.233], [4.565, 9.698, 24.758], [8.062, 9.7, 24.759], [1.065, 9.703, 24.763], [1.084, 4.93, 19.457], [4.582, 3.703, 18.678], [7.92, 2.396, 17.036], [4.362, 9.923, 19.731], [6.81, 2.3, 15.94], [2.301, 0.715, 16.28], [0.26, 9.649, 13.486], [9.192, 5.283, 12.208], [4.447, 4.657, 17.259], [7.709, 9.47, 16.28], [2.885, 9.546, 13.789], [1.17, 4.758, 17.169], [9.661, 2.686, 16.193], [2.784, 5.308, 14.807], [0.986, 3.388, 20.862], [6.544, 5.81, 12.581], [10.183, 6.688, 12.176], [3.772, 2.364, 12.748], [2.86, 0.456, 19.398], [0.446, 3.168, 17.174], [9.09, 7.859, 12.804], [1.048, 6.439, 13.092], [1.979, 1.656, 14.837], [2.508, 5.209, 13.019], [9.754, 5.915, 19.29], [4.82, 2.138, 18.402], [1.764, 2.084, 17.389], [4.574, 1.252, 21.074]]}, "structure_after_r2SCAN": {"cell_angstrom": [10.5, 10.5, 30.0], "elements": "Si Si Si O O Si O Si O O O O O Si O Si O Si O O O Si O O Si O O O O O Si Si Si O Si Si O Si O O O O Si O Si O O O O O Si Si O O O Si Si O O O Si O O Si O O O O O O O O O O Hf O Hf Hf Hf O O Hf O O O O O O Hf Hf O Hf Hf O O Hf Hf O O Hf Hf Hf O O O Hf O Hf O Hf Hf O O O O O Hf O O Hf O O O O O O O O O O Hf O O O O O Hf O O Hf O O O Hf V V V O Ge O O O V O O O O O O V O O V O O O Ge O O O O", "tags": "011111111000010101011101111100100011001111100111110000000001000010010111211122221121122112212122121221212111221211121122111121211211222121222221111111111111111111111111111", "positions_angstrom": [[6.223, 4.49, 6.605], [5.204, 4.293, 9.314], [8.549, 2.712, 10.592], [2.833, 6.884, 18.804], [7.926, 6.625, 10.391], [2.477, 5.406, 9.75], [1.049, 5.029, 9.095], [1.858, 10.114, 12.611], [2.458, 4.95, 11.28], [4.187, 0.811, 5.955], [7.568, 8.087, 6.057], [6.368, 3.982, 8.133], [7.666, 4.291, 5.858], [9.444, 9.323, 13.765], [9.73, 7.758, 7.538], [4.88, 2.02, 11.576], [4.166, 2.169, 8.149], [7.524, 0.675, 12.184], [9.373, 4.705, 7.792], [8.664, 1.794, 11.903], [1.776, 3.826, 13.384], [2.287, 2.318, 13.224], [4.89, 8.663, 6.41], [1.622, 10.616, 17.187], [7.811, 5.463, 11.539], [3.661, 4.664, 8.887], [5.643, 5.72, 9.893], [7.207, 10.305, 10.863], [3.679, 10.112, 8.248], [10.27, 10.38, 7.265], [7.505, 0.204, 9.322], [9.988, 9.17, 8.279], [6.169, 7.696, 6.866], [6.127, 0.39, 8.43], [6.426, 7.115, 9.91], [5.512, 7.093, 12.575], [9.416, 6.224, 5.508], [9.2, 7.764, 6.003], [9.965, 3.332, 10.207], [4.112, 6.317, 12.6], [4.14, 9.244, 18.861], [2.073, 9.199, 11.284], [1.57, 8.204, 10.132], [8.571, 9.499, 8.956], [10.389, 3.931, 8.804], [5.732, 7.895, 11.143], [8.1, 1.732, 9.368], [7.605, 3.984, 10.923], [2.597, 7.059, 9.657], [0.235, 7.421, 10.776], [9.216, 4.729, 6.162], [3.746, 9.859, 6.628], [6.428, 7.874, 8.489], [5.076, 3.48, 6.0], [2.205, 9.547, 6.088], [0.645, 10.102, 5.932], [0.906, 2.618, 6.263], [0.977, 9.071, 8.899], [0.717, 1.18, 5.46], [5.208, 3.231, 10.548], [3.995, 2.358, 6.529], [5.842, 6.102, 6.567], [2.51, 2.918, 6.137], [4.596, 0.791, 8.911], [4.4, 0.864, 10.513], [0.59, 2.769, 7.883], [10.373, 3.712, 5.586], [1.701, 1.188, 12.19], [10.183, 8.895, 5.237], [8.209, 10.264, 13.313], [6.132, 1.455, 12.475], [5.625, 8.178, 13.744], [10.172, 5.481, 22.93], [1.594, 9.232, 20.518], [8.164, 5.663, 19.353], [4.156, 0.655, 15.981], [1.424, 1.346, 23.223], [6.672, 9.255, 24.32], [3.168, 4.008, 24.322], [6.672, 10.728, 22.93], [10.173, 9.435, 18.935], [8.518, 10.77, 19.055], [6.672, 2.756, 22.737], [10.242, 1.446, 19.149], [6.373, 10.892, 19.472], [4.92, 2.711, 24.695], [1.422, 2.716, 24.695], [10.75, 3.866, 18.704], [6.83, 2.666, 20.457], [10.172, 4.01, 24.322], [3.174, 10.731, 22.936], [10.142, 8.179, 20.53], [6.669, 4.007, 24.322], [8.347, 6.881, 21.13], [1.422, 7.964, 24.696], [10.175, 9.259, 24.324], [1.285, 10.684, 19.129], [3.172, 2.759, 22.736], [3.35, 4.301, 19.435], [4.922, 1.344, 23.222], [4.92, 6.593, 23.215], [3.27, 6.369, 16.545], [6.675, 8.005, 22.733], [7.737, 9.281, 17.778], [8.418, 2.712, 24.693], [4.569, 9.446, 14.887], [3.756, 8.163, 16.082], [2.994, 2.711, 20.694], [8.423, 7.962, 24.689], [1.421, 6.598, 23.219], [6.684, 8.158, 20.658], [1.418, 5.158, 24.748], [6.875, 7.1, 19.053], [1.377, 1.512, 21.071], [4.931, 6.985, 21.081], [4.921, 5.153, 24.743], [10.161, 2.865, 20.62], [1.52, 6.794, 21.064], [10.178, 2.761, 22.738], [3.173, 9.257, 24.322], [8.663, 0.963, 16.866], [8.547, 4.073, 20.62], [6.515, 10.084, 15.51], [8.447, 1.518, 21.056], [8.42, 5.154, 24.744], [6.23, 4.564, 19.803], [10.174, 10.731, 22.935], [7.781, 2.321, 18.683], [8.361, 9.346, 20.599], [6.671, 5.478, 22.93], [3.266, 7.996, 20.497], [9.264, 9.151, 15.363], [4.924, 7.96, 24.688], [3.171, 8.008, 22.735], [10.183, 8.01, 22.736], [8.21, 4.651, 17.618], [8.421, 6.593, 23.217], [4.784, 9.625, 21.151], [3.169, 5.481, 22.933], [8.422, 1.343, 23.222], [4.924, 10.401, 24.747], [8.421, 10.403, 24.748], [1.424, 10.407, 24.752], [1.435, 5.559, 19.44], [4.935, 4.322, 18.61], [8.249, 3.009, 17.019], [4.703, 10.571, 19.719], [7.099, 2.968, 15.96], [2.553, 1.176, 16.181], [0.423, 9.736, 13.313], [9.333, 5.351, 12.204], [4.831, 5.298, 17.215], [7.977, 9.984, 16.285], [3.108, 9.829, 13.584], [1.434, 5.44, 17.131], [9.991, 3.29, 16.182], [3.037, 5.585, 14.826], [1.347, 4.059, 20.89], [6.72, 5.936, 12.625], [10.304, 6.766, 12.305], [3.846, 2.437, 12.732], [3.211, 1.119, 19.386], [0.817, 3.799, 17.082], [9.211, 7.849, 13.083], [1.22, 6.546, 13.148], [1.887, 1.628, 14.65], [2.688, 5.355, 13.047], [10.101, 6.526, 19.285], [5.174, 2.764, 18.298], [2.182, 2.763, 17.056], [4.931, 1.948, 21.059]]}, "run_times": ["melt and quench of 2 cells with the learned potential PET-MAD, 64 runs (171 atoms): 2,425 to 5,981 s each on 4 vCPUs (AMD EPYC, Intel Xeon).", "r²SCAN relaxation, 128 runs (171 atoms): 120 to 1,253 s each on 16 vCPUs (AMD EPYC, Intel Xeon).", "HSE06 single point, 4 runs (171 atoms): 640 to 1,909 s each on 16 vCPUs (AMD EPYC, Intel Xeon)."]}